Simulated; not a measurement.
{"formula": "LaPd4GaAl2", "space_group": "R-3m", "property": "plasma frequency and Fermi velocity", "method": {"name": "r²SCAN", "program": "The DFT code and BoltzTraP2 26.3.1", "known_error": "In our tests on 28 metals, its plasma frequencies missed the measured ones by 13% in the median and were mostly too high, most of all in the magnets Fe and FeSn, at 1.7 and 2.6 times the measured."}, "notes": ["BoltzTraP2 interpolated the bands from 438 irreducible k-points. The sums over the Fermi surface are at 300 K, without spin–orbit coupling. The plasma frequency is Drude's, unscreened. All electrons are taken to have one mean free path λ, which isn't calculated. Correlations that make electrons heavier are left out."], "structure": {"cell": {"a": 4.282, "c": 26.892}, "sites": [["La", "3a", 0, 0, 0], ["Pd", "6c", 0, 0, 0.1357], ["Pd", "6c", 0, 0, 0.4066], ["Ga", "3b", 0, 0, 0.5], ["Al", "6c", 0, 0, 0.2367]], "relaxed_in": "r²SCAN", "starting_structure": "a calculated one from the Alexandria database"}, "values": {"plasma_frequency_eV": 4.87, "rms_fermi_velocity_1e5_m_per_s": 5.98, "resistivity_times_mean_free_path_1e-16_ohm_m2": 13.8, "lowest_plasma_frequency_eV": 3.57, "highest_plasma_frequency_eV": 5.41, "resistivity_times_mean_free_path_along_best_axis_1e-16_ohm_m2": 11.2, "resistivity_times_mean_free_path_along_worst_axis_1e-16_ohm_m2": 25.5}, "ground_state": {"method": "r²SCAN", "program": "dft", "energy_above_hull_meV_per_atom": 98, "magnetic_order": "none"}, "notes_on_the_results": {"notes": ["The plasma frequency is 5.41 eV in the ab plane and 3.57 along c, with a root mean square of 4.87. On their own k-mesh, these sums have 0.45 states per eV and atom at the Fermi level.", "The resistivity times λ is 11.2 × 10⁻¹⁶ Ω m² in the ab plane and 25.5 along c, with a harmonic mean of 13.8."]}, "run_times": {"this_property": ["r²SCAN single point with band energies, 2 runs (8 atoms, 392 k-points): 13 s (bands at 66 k-points) and 23 s (bands at 144 k-points) on 4 vCPUs.", "r²SCAN single point with band energies, 3 runs (8 atoms, 392 k-points): from 7 s (bands at 438 k-points) to 27 s (bands at 320 k-points) on 16 vCPUs, summing to 52 s.", "BoltzTraP2, band interpolation and Boltzmann transport, 3 runs (8 atoms, 6 bands): from 10 s (66 irreducible k-points) to 17 s (438 irreducible k-points) on 4 vCPUs (AMD EPYC), summing to 39 s.", "Together these used 19 vCPU-minutes."]}}